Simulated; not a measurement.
{"film": "amorphous In–Ga–Zn oxide (In:Ga:Zn = 1:3:2)", "defect": "one added H", "method": "Plane-wave PAW DFT in VASP 6.6.1, with the potentials In_d, Ga_d_GW, Zn, O and H, at 450 eV, in a periodic amorphous cell of about 72 metal atoms, made self-consistent at the one k-point (¼, ¼, ¼). Each run begins with a rough one in PBEsol, which in a charged cell gives a BRMIX warning, as it starts from neutral atoms. Every run is a single point at a structure that r²SCAN relaxed in our DFT code, in a cell that a learned potential had quenched. A defect's structure is a minimum from a search about one site. It needn't be the lowest there, nor its charge the stable one. The cell has one defect for about 100 O, and a uniform background cancels any charge. Its O are matched to the perfect film's by the least movement, which also names any vacant site, and a distance from the defect is from the nearest of that site and its H. r²SCAN and LAK are meta-GGAs, and HSE06 is a screened hybrid. A shift is a core electron's binding energy, as XPS sees it, less its element's mean in the perfect cell. An initial-state shift has no hole, and is that of the depth of r²SCAN's 1s level, for the metals too. A shift with the hole comes from the cost in total energy of taking an electron from one atom's O 1s, In 3d, Ga 2p or Zn 2p shell and out of the cell, while the valence electrons relax, without spin, and the atoms and the other core electrons are held. That cost less the 1s level's depth is set against its mean over eight O, or two atoms of that metal, drawn at random from the perfect cell, and the difference is added to the initial-state shift. A defect's cell is aligned with the perfect one on the levels of the half of the atoms that lie furthest from the defect. The atoms described are any hydroxyl's O, the nearest metal to any H on metal and, where electrons are trapped, the nearby metal or pair of metals whose spheres gain most s electrons in r²SCAN. Beside an H, those must also match the metals that hold the electrons in our DFT code. If that leaves no O or no metal, the most changed one is added, which is that within 4 Å whose 1s level the defect moves most, up or down. In, Ga and Zn count as bonded to O within 2.65, 2.35 and 2.5 Å, and to H within 2.45, 2.2 and 2.25, and H to O within 1.3.", "film's_making": "The film is modelled by 8 cubic, periodic and stoichiometric cells of 168 atoms, with no surface and no hydrogen of their own. A learned potential cooled each from a melt, at 10 K/ps from 1,900 to 700 K, at no pressure. r²SCAN relaxed the cells to zero pressure, though a cube keeps a shear stress of about 1 GPa, and aged them: it put a vacancy (neutral, and +2) or a proton at each O, or a hydride beside each metal atom, relaxed, undid that and relaxed again, and kept any form that was over 0.04 eV lower with no O–O or metal–metal bond. A wider search can still find lower ones. A sputtered or ALD film isn't made so, and its structure may differ.", "known_errors": "An initial-state shift can have the wrong sign beside a defect: in our first 450 or so defects, r²SCAN's hole added 0.4 to 1.0 eV at a hydroxyl, and took 0.3 to 1.0 eV from a metal with trapped electrons, 0.2 ± 0.1 from a hydride's metal and 0.1 ± 0.2 from an O beside a vacancy. Beside a charged defect that was alone, with no free carriers, the shifts would be roughly 0.2 eV higher for each positive charge and lower for each negative one, which can be 100% of them, and that isn't added. The few drawn atoms leave the zero of the shifts with a hole unsure by about 0.04 eV, or 8% of a shift of 0.5 eV. In five defects' cells, a cutoff of 600 eV or four k-points moved r²SCAN's shifts by at most 0.01 eV, or 2% of their mean size. Between gases, such shifts were within about 5% of those of PySCF with all electrons, though each metal had only two or three gases. No larger cell was tried, and no second code has repeated a film.", "lab_check": "Against hydroxyls' measured O 1s shifts in eight crystalline hydroxides and oxyhydroxides, r²SCAN's were 14% (0.16 eV) off on average, mostly too small, which passes our bar of 25%. LAK's and HSE06's were 12% off. In amorphous InGaZnO₄, ZnGa₂O₄ and ZnAl₂O₄, seven separations of O 1s from a metal's line, less the same in that metal's own oxide, were 92% (0.23 eV) off in r²SCAN, which misses that bar, though the sources themselves scatter by 0.1 to 0.3 eV. The shifts of metal–metal bonds in GaSe and InSe had the right sign and were 33% too small, but are too few for a test. No shift at a vacancy or a hydride was checked.", "series": "XPS shifts: added H atoms in amorphous In–Ga–Zn oxide (In:Ga:Zn = 1:3:2)", "cell": {"name": "cell 8, site 108", "atoms_with_no_defect": "In12 Ga36 Zn24 O96", "side_Å": 12.84, "film's_density_g/cm³": 5.48}, "charge": "−1", "hydrogen_is": "a hydroxyl", "atoms_within_4_Å_of_the_defect_or_described_below,_by_their_numbers_in_this_cell,_xyz_in_Å": "H 168: 0.00 0.00 0.00; O 99: 0.39 0.79 -0.42; O 161: -0.35 -1.68 1.31; Zn 71: 0.98 1.80 1.16; Zn 65: -0.60 0.70 -2.19; Zn 59: 1.57 -1.60 0.87; O 120: -2.20 0.60 -1.13; O 150: -0.96 1.40 1.91; Ga 31: -1.95 1.73 0.35; O 108: 1.53 0.10 2.15; In 3: 2.21 -0.69 -1.45; Zn 60: -0.30 -0.36 2.78; O 167: 0.61 -0.58 -2.97; Ga 13: -1.75 -2.79 1.33; O 138: -1.34 3.26 -0.50; O 97: 1.80 3.33 -0.47; In 4: -3.52 -0.98 -1.18; O 105: -3.30 -1.83 0.81; O 134: 0.25 2.36 -3.07; O 89: 3.01 1.02 -2.36; O 91: -2.28 -2.62 -1.94", "about_this_form": ["Its H is bonded as at charge +1, and metals nearby trap the two further electrons. Except in Ga-rich films with no In, such forms nearly always lie over their site's form at +1 in HSE06, even with the Fermi level at the conduction edge.", "The film doesn't go back once this defect is undone, so its changes include a lasting rearrangement."], "atoms": [{"line": "O 1s of atom 99", "is": "a hydroxyl's O", "neighbours_(and_how_many_O_each_metal_has)": "Zn at 1.96 Å (5 O), Zn at 2.03 Å (4 O), In at 2.56 Å (4 O); H at 0.974 Å", "from_the_defect_Å": 0.97, "in_the_perfect_film": "Zn at 1.94 Å (4 O), Zn at 2.01 Å (4 O), Zn at 2.06 Å (4 O), In at 2.17 Å (6 O)", "moved_from_there_Å": 0.64, "initial-state_shift_in_r²SCAN_eV": 0.08, "of_which_the_change_from_the_perfect_film_eV": 0.21, "shift_with_the_hole_eV": {"r²SCAN": 0.45, "LAK": 0.53, "HSE06": 0.39}}, {"line": "In 3d of atom 3", "is": "a metal with a share of the trapped electrons", "neighbours": "O at 2.10, 2.21, 2.23 and 2.56 Å; nearest metal Zn at 2.57 Å", "from_the_defect_Å": 2.73, "in_the_perfect_film": "O at 2.05, 2.13, 2.17, 2.17, 2.24 and 2.48 Å; nearest metal Ga at 3.03 Å", "moved_from_there_Å": 0.41, "s_electrons_gained_in_r²SCAN": 0.22, "initial-state_shift_in_r²SCAN_eV": -0.31, "of_which_the_change_from_the_perfect_film_eV": -0.15, "shift_with_the_hole_eV": {"r²SCAN": -0.83, "LAK": -0.86, "HSE06": -0.96}}, {"line": "Zn 2p of atom 59", "is": "a metal with a share of the trapped electrons", "neighbours": "O at 1.97, 2.04 and 2.13 Å; nearest metal In at 2.57 Å", "from_the_defect_Å": 2.4, "in_the_perfect_film": "O at 1.95, 1.99, 2.00 and 2.00 Å; nearest metal Ga at 2.90 Å", "moved_from_there_Å": 0.44, "s_electrons_gained_in_r²SCAN": 0.06, "initial-state_shift_in_r²SCAN_eV": 0.26, "of_which_the_change_from_the_perfect_film_eV": 0.28, "shift_with_the_hole_eV": {"r²SCAN": -0.41, "LAK": -0.5, "HSE06": -0.52}}], "other_atoms_within_4_Å": {"columns": "the atom (and its neighbours), its distance from the defect in Å, its initial-state shift in r²SCAN, and the change in that from the perfect film, in eV", "rows": ["O 161 (GaZn2, was GaZn3) 2.16 -0.40 -0.65", "Zn 71 (5 O, was 4 O) 2.35 0.00 -0.03", "Zn 65 (4 O) 2.38 0.03 0.02", "O 120 (InGaZn) 2.55 -0.16 -0.01", "O 150 (GaZn3) 2.56 0.03 -0.34", "Ga 31 (4 O) 2.64 -0.18 0.06", "O 108 (GaZn3) 2.64 -0.56 -0.39", "Zn 60 (4 O) 2.82 0.05 -0.61", "O 167 (InGaZn) 3.08 -0.50 -0.09", "Ga 13 (4 O) 3.55 -0.27 -0.28", "O 138 (GaZn2) 3.56 -0.44 -0.16", "O 97 (InZn3, was InZn2) 3.81 -0.46 0.24", "In 4 (6 O) 3.84 0.09 -0.18", "O 105 (InGa2) 3.86 0.15 -0.34", "O 134 (Ga2Zn2, was Ga2Zn) 3.88 0.72 0.75", "O 89 (In2Ga) 3.96 -0.14 -0.15", "O 91 (InGa2) 3.98 0.12 -0.33"]}, "initial-state_shifts_in_r²SCAN_of_the_cell's_95_O_other_than_a_hydroxyl's": {"mean_change_from_the_perfect_film_of_the_11_within_4_Å_eV": -0.13, "greatest_eV": {"here": 1.04, "at_the_same_sites_in_the_perfect_film": 1.01}, "number_over_+0.8_eV": {"here": 1, "at_the_same_sites_in_the_perfect_film": 2}}, "rough_addition_to_the_shifts_beside_the_defect_if_it_were_alone,_with_no_background_or_free_carriers,_as_a_point_charge_in_the_film's_calculated_static_permittivity_eV": -0.23, "mean_seconds_for_one_hole_on_16_vCPUs,_with_the_last_two_starting_from_r²SCAN's_orbitals": {"the start in PBEsol": 285, "r²SCAN": 459, "LAK": 430, "HSE06": 2701}, "run_times": ["r²SCAN ground state, with core levels and field gradients, in VASP, 2 runs (168 to 169 atoms): 702 to 898 s each on 16 vCPUs (Intel Xeon).", "single points with a core hole in r²SCAN, then LAK, then HSE06, in VASP, 3 runs (169 atoms): 3,449 to 4,108 s each on 16 vCPUs (AMD EPYC, Intel Xeon).", "LAK ground state, with core levels and field gradients, in VASP (169 atoms): 679 s on 16 vCPUs (Intel Xeon).", "HSE06 ground state, with core levels and field gradients, in VASP (169 atoms): 2,855 s on 16 vCPUs (AMD EPYC)."]}